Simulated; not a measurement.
{"formula": "Na3Ce2(CO3)4F", "space_group": "P6_3/mmc", "property": "relaxed structure and formation energy", "method": {"name": "r²SCAN+U (U = 1 eV on Ce)", "program": "dft", "known_error": "On oxides and halides of Ce and uranium in our tests, it missed measured formation enthalpies by 0.04 eV per atom on average."}, "notes": ["A learned potential took the relaxation's first steps, and DFT finished it. No distortion of lower symmetry was looked for, except any that an order of spins or orbitals brings, so the crystal may be unstable against one.", "The hull is built from a list of measured and predicted phases of these elements, in the same method. Most of those were relaxed by a learned potential and then loosely by DFT, which in a few left the potential's cell as it was.", "The energies of the metals with a U, and of O₂, F₂ and Cl₂, each have a shift that is fitted to measured formation enthalpies.", "In our tests on fluorides of Cr and Co, the method favoured the metal's higher valence by about 0.2 eV per metal atom, which bears on the energy above the hull.", "A label such as Na1 counts that element's sites, in the structure's order.", "Our list of phases has no other structure of this formula, so none was compared.", "The electrons with a U may settle in several states, and this is the lowest that a search found in this cell. The moment on Ce is the spin alone, without the orbital moment, which opposes the spin and is usually larger.", "In our tests on UO₂, CeO₂ and CeF₃, the gap in r²SCAN+U was about 1 to 3 eV too narrow (against the measured gaps in Chen and Kaltsoyannis, J. Phys. Chem. C 126, 11426, 2022; Lukens et al., Chemical Science, 2023; and Itoh et al., Journal of Luminescence, 2009).", "r²SCAN+U can choose the wrong magnetic order, or give one to a crystal that really has none."], "caution": "Some of these results are doubtful; see the notes after them.", "values": {"formation_energy_eV_per_atom": -2.44, "energy_above_hull_meV_per_atom": 3, "band_gap_eV": 1.94, "gap_is_direct": true, "least_direct_gap_eV": 1.94, "density_g_per_cm3": 4.0, "volume_Å3_per_atom": 11.48, "magnetic_order": "ferromagnetic", "kind_of_order_is_decided_in_this_method": false, "net_moment_μB_per_formula_unit": 2.0, "dimensions_of_bonding": 3, "is_polar": false, "nearest_neighbours_Å": {"C–O": 1.28, "Na–O": 2.36, "Ce–F": 2.38}, "neighbours": {"Na1": "6 O at 2.36 Å and 3 F at 2.93 Å", "Na2": "9 O (3 at 2.54 and 6 at 2.69 Å)", "Ce": "1 F at 2.38 Å and 9 O (3 at 2.50 and 6 at 2.64 Å)", "C1 and C2": "3 O at 1.28 to 1.29 Å", "O1": "1 C at 1.29 Å, 1 Ce at 2.50 Å and 3 Na (1 at 2.54 and 2 at 2.69 Å)", "O2": "1 C at 1.28 Å, 1 Na at 2.36 Å and 2 Ce at 2.64 Å", "F": "2 Ce at 2.38 Å (180° apart) and 3 Na at 2.93 Å"}, "shortest_distances_of_other_pairs_Å": {"Na–Na": 3.12, "Na–Ce": 3.78}, "lowest_mixture_of_other_formulas": [{"formula": "Na4Ce2(CO3)5", "space_group": "Pna2_1", "share_of_atoms": 0.788, "formation_energy_eV_per_atom": -2.295}, {"formula": "Ce(CO3)F", "space_group": "P-62c", "share_of_atoms": 0.182, "formation_energy_eV_per_atom": -3.0, "structure_is_from": "the Materials Project"}, {"formula": "NaF", "space_group": "Fm-3m", "share_of_atoms": 0.03, "formation_energy_eV_per_atom": -2.962, "structure_is_from": "the Materials Project"}], "energy_above_that_mixture_meV_per_atom": 3}, "measured": ["Measured: volume 11.51 Å³/atom (diffraction)."], "structure": {"cell": {"a": 5.076, "c": 22.643}, "sites": [["Na", "2b", 0, 0, 0.25], ["Na", "4f", "1/3", "2/3", 0.5237], ["Ce", "4f", "1/3", "2/3", 0.1449], ["C", "4e", 0, 0, 0.0626], ["C", "4f", "1/3", "2/3", 0.6765], ["O", "12k", 0.1463, 0.2926, 0.0617], ["O", "12k", 0.1876, 0.3752, 0.6752], ["F", "2c", "1/3", "2/3", 0.25]], "relaxed_in": "r²SCAN+U (U = 1 eV on Ce)", "before_relaxation": {"source": "a calculated one from the Materials Project", "space_group": "P6_3/mmc", "cell": {"a": 5.119, "c": 22.92}, "sites": [["Na", "2b", 0, 0, 0.25], ["Na", "4f", "1/3", "2/3", 0.5228], ["Ce", "4f", "1/3", "2/3", 0.1454], ["C", "4e", 0, 0, 0.0633], ["C", "4f", "1/3", "2/3", 0.6768], ["O", "12k", 0.1465, 0.293, 0.0624], ["O", "12k", 0.1875, 0.375, 0.6755], ["F", "2c", "1/3", "2/3", 0.25]]}}, "notes_on_the_results": {"notes": ["The lowest orders that were compared lie within 1 meV per magnetic atom of each other, so in this method the crystal would order only below about 10 K, if at all, unless other pairs of spins couple more strongly.", "Through its 6 O and 3 F, Na1 shares faces with 6 Ce, and corners with 6 Na and 6 C. Through its 9 O, Na2 shares faces with 3 Na and 1 Ce, edges with 3 Ce and 3 C, and corners with 6 Na and 3 C. Through its 9 O and 1 F, Ce shares faces with 4 Na, edges with 3 Na and 3 C, and corners with 7 Ce and 3 C. Through its 3 O, C1 shares edges with 3 Na, and corners with 3 Na and 3 Ce. Through its 3 O, C2 shares edges with 3 Ce, and corners with 3 Na.", "The formation energy is relative to bcc Na, Ce's fitted energy, graphite, O₂'s fitted energy and F₂'s fitted energy.", "The relaxed crystal is itself among the listed phases, one from the Materials Project, and the Materials Project or the COD lists a sample in its space group.", "The magnetic order is undecided, since the lowest states are too close to rank with confidence.", "Occupations of the f shells' natural orbitals, out of 1 for each spin, with U = 1 eV on Ce: Ce, majority 1.00, 0.02 × 3, 0.01 × 3 and minority 0.02, 0.01 × 5, 0.00.", "The band gap is direct, at Γ. Both edges of the gap belong to the majority spin."]}, "run_times": {"relaxation_and_ground_state": ["The learned potential PET-MAD, first guess at the structure, which DFT may not use (44 atoms): 15 s on 4 vCPUs (AMD EPYC).", "r²SCAN+U single point, 10 runs (44 atoms): from 25 s (25 k-points, light settings) to 7.7 min (128 k-points, spin-polarised) on 4 vCPUs, summing to 16 min.", "r²SCAN+U single point, 9 runs (spin-polarised): from 21 s (44 atoms, 36 k-points, light settings) to 1.7 min (44 atoms, 128 k-points) on 16 vCPUs (AMD EPYC), summing to 8.0 min.", "r²SCAN+U search for the lowest filling of the orbitals, 2 runs (44 atoms, 9 k-points, spin-polarised, light settings): 18 s to 6.3 min each on 4 vCPUs (AMD EPYC).", "r²SCAN+U relaxation (44 atoms, 25 k-points, spin-polarised, 8 steps): 1.9 min on 16 vCPUs (AMD EPYC).", "r²SCAN+U single point with band energies, 2 runs (44 atoms, 128 k-points, spin-polarised): 57 s (bands at 10 k-points) and 93 s (bands at 24 k-points) on 16 vCPUs (AMD EPYC).", "Together these used 4.8 vCPU-hours."]}}